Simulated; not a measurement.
{"formula": "Ca3Si2O6(OH)2·2H2O", "space_group": "Cc", "property": "elastic stiffness", "method": {"name": "r²SCAN, from the stresses under strains of about 1% with the atoms relaxed, at 0 K", "program": "dft", "known_error": "In our tests of r²SCAN on semiconductors and insulators without moments, the bulk modulus was typically 6% from the measured one (167 crystals), and the shear modulus 4%, mostly too high (57)."}, "notes": ["The constants are the independent ones, in Voigt's notation, with x along a and y in the plane of a and b.", "The first three moduli are a polycrystal's, as Hill's means of Reuss's and Voigt's bounds, and they give the sound speeds and the Debye temperature. The hydrostatic bulk modulus is a single crystal's, in the limit of zero pressure. The minimum conductivity is Cahill's estimate of what vibrations alone would carry in the same solid fully disordered, at high temperature, and isn't the crystal's.", "An elastically stable crystal can still have unstable vibrations.", "The remaining notes are on the crystal's structure and ground state.", "The gap in r²SCAN is typically 20 to 30% too narrow, by our tests."], "structure": {"cell": {"a": 16.212, "b": 5.627, "c": 11.612, "beta": 126.37}, "sites": [["Ca", "4a", 0, 0.2004, 0], ["Ca", "4a", 0.1187, 0.2195, 0.8212], ["Ca", "4a", 0.1836, 0.2878, 0.5786], ["H", "4a", 0.2979, 0.3002, 0.1577], ["H", "4a", 0.3233, 0.1554, 0.5223], ["H", "4a", 0.3267, 0.3665, 0.054], ["H", "4a", 0.3496, 0.0225, 0.7887], ["H", "4a", 0.4063, 0.262, 0.9522], ["H", "4a", 0.4375, 0.112, 0.0852], ["Si", "4a", 0.2222, 0.2314, 0.2888], ["Si", "4a", 0.4738, 0.1974, 0.7893], ["O", "4a", 0.0345, 0.0597, 0.3691], ["O", "4a", 0.0439, 0.4772, 0.8938], ["O", "4a", 0.1499, 0.0151, 0.1834], ["O", "4a", 0.1623, 0.4801, 0.2268], ["O", "4a", 0.2459, 0.1555, 0.4454], ["O", "4a", 0.2678, 0.3591, 0.0575], ["O", "4a", 0.3308, 0.2315, 0.3107], ["O", "4a", 0.3644, 0.1945, 0.7764], ["O", "4a", 0.4368, 0.2813, 0.0546], ["O", "4a", 0.4414, 0.159, 0.6293]], "relaxed_in": "r²SCAN", "starting_structure": "a calculated one from the Materials Project"}, "values": {"bulk_modulus_GPa": 75.9, "shear_modulus_GPa": 35.2, "young_modulus_GPa": 91.5, "poisson_ratio": 0.3, "elastically_stable": true, "elastic_constants_GPa": {"C11": 130, "C12": 40.8, "C13": 55.3, "C22": 126, "C23": 47.2, "C33": 152, "C44": 25.4, "C55": 29.1, "C66": 39.9, "C15": 8.7, "C25": 6.4, "C35": 3.5, "C46": -5.3}, "density_g_per_cm3": 2.67, "hydrostatic_bulk_modulus_GPa": 74.7, "bulk_modulus_bounds_GPa": [74.7, 77.2], "shear_modulus_bounds_GPa": [33.9, 36.5], "universal_anisotropy_index": 0.41, "bulk_over_shear_modulus": 2.16, "young_moduli_along_x_y_z_GPa": [104, 105, 121], "linear_compressibilities_along_x_y_z_per_TPa": [4.83, 5.34, 3.23], "longitudinal_sound_speed_km_per_s": 6.79, "transverse_sound_speed_km_per_s": 3.63, "mean_sound_speed_km_per_s": 4.06, "debye_temperature_K": 558, "minimum_lattice_thermal_conductivity_W_per_m_K": 1.7}, "measured": ["Measured: density 2.62 g/cm³ (afwillite).", "Measured: density 2.63 g/cm³ (afwillite).", "Measured: density 2.643 g/cm³ (afwillite, calculated from X-ray cell)."], "ground_state": {"method": "r²SCAN", "program": "dft", "energy_above_hull_meV_per_atom": 0, "magnetic_order": "none"}, "run_times": {"this_property": ["r²SCAN relaxation in a fixed cell for the elastic constants, 9 runs (42 atoms, 45 k-points): from 18 s (2 steps) to 67 s (7 steps) on 16 vCPUs (AMD EPYC), summing to 6.4 min."]}}